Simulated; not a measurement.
{"formula": "Na2PdF5", "space_group": "C2/m", "property": "a calculation that gave no result", "of": {"calculation": "magnetocrystalline anisotropy", "settings": {"functional": "r2SCAN", "self-consistent": false}}, "method": {"name": "magnetocrystalline anisotropy, for the crystal as relaxed in r²SCAN", "program": "dft"}, "notes": ["The remaining notes are on the crystal's structure and ground state.", "r²SCAN can choose the wrong magnetic order, or give one to a crystal that really has none."], "caution": "The crystal's structure or ground state is in some doubt; see the notes after the results.", "structure": {"cell": {"a": 10.197, "b": 4.356, "c": 6.585, "beta": 126.15}, "sites": [["Na", "4i", 0.204, 0, 0.751], ["Pd", "2a", 0, 0, 0], ["F", "2b", 0, 0.5, 0], ["F", "4i", 0.0497, 0, 0.334], ["F", "4i", 0.2312, 0, 0.1383]], "relaxed_in": "r²SCAN", "starting_structure": "a calculated one from the Alexandria database"}, "ground_state": {"method": "r²SCAN", "program": "dft", "energy_above_hull_meV_per_atom": 10, "magnetic_order": "antiferromagnetic"}, "notes_on_the_results": {"notes": ["The anisotropy is not settled, since second variation couldn't be solved, and self-consistent runs alone aren't made for an order of so low a symmetry. The finest k-mesh has 48 points, with a smearing of 0.05 eV.", "The remaining notes are on the crystal's structure and ground state.", "Without a U, the gap in r²SCAN of a compound with moments on an open d shell can be several times too narrow."]}, "run_times": {"this_calculation": ["r²SCAN single point with force-theorem magnetic anisotropy, stopped by an error (16 atoms, 48 k-points, spin-polarised): 43 s on 16 vCPUs (Intel Xeon).", "r²SCAN single point (16 atoms, 48 k-points, spin-polarised): 14 s on 16 vCPUs (AMD EPYC).", "pymatgen, Ewald sums of magnetic dipoles: 1 s on 4 vCPUs (Intel Xeon).", "Together these used 15 vCPU-minutes."]}}